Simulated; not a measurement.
{"formula": "CaLaPtAg", "space_group": "Amm2", "property": "electric field gradients and quadrupole couplings", "method": {"name": "r²SCAN", "program": "dft", "known_error": "These runs use's own PAW data, which differ from the ground state's."}, "notes": ["The gradients are for atoms at rest. Vzz is the tensor's principal value of largest size. A coupling is the size of eQVzz/h, for the isotope's tabulated quadrupole moment Q (Stone, IAEA, INDC(NDS)-0833, 2021).", "Spin–orbit coupling is left out, which can move the gradients at and beside Pt. In our tests it moved some heavy elements' by next to nothing, and Bi's in Bi₂Se₃ by over half.", "We haven't compared a gradient at Pt with measurement, so the known error doesn't cover it."], "caution": "Some of these results are doubtful; see the notes after them.", "values": {"sites": {"Ca": {"Vzz_1e21_V_per_m2": 1.01, "asymmetry": 0.37, "isotope": "43Ca", "quadrupole_coupling_size_MHz": 0.998, "highest_NQR_line_MHz": 0.211}, "La": {"Vzz_1e21_V_per_m2": 4.7, "asymmetry": 0.41, "isotope": "139La", "quadrupole_coupling_size_MHz": 23.4, "highest_NQR_line_MHz": 4.93}, "Pt": {"Vzz_1e21_V_per_m2": -26.0, "asymmetry": 0.58, "Vzz_axis": "along c (towards a neighbouring Ca)"}, "Ag": {"Vzz_1e21_V_per_m2": 4.28, "asymmetry": 0.84}}}, "structure": {"cell": {"a": 4.38, "b": 4.062, "c": 11.576}, "sites": [["Ca", "2a", 0, 0, 0], ["La", "2b", 0.5, 0, 0.2774], ["Pt", "2a", 0, 0, 0.731], ["Ag", "2b", 0.5, 0, 0.5635]], "relaxed_in": "r²SCAN", "starting_structure": "a calculated one from the Alexandria database"}, "ground_state": {"method": "r²SCAN", "program": "dft", "energy_above_hull_meV_per_atom": 40, "magnetic_order": "none"}, "notes_on_the_results": {"notes": ["By Löwdin's projections in the DFT code, Pt's d orbitals hold 9.10 electrons, and dxy + dx²−y² − (dxz + dyz)/2 − dz² is −0.05, with z along the axis of Vzz. These counts move charge from anions to cations, so they compare only between sites with like neighbours, and to about 0.03 electron. A positive imbalance makes Vzz more positive, but uneven p orbitals, which aren't counted, often outweigh it.", "The gradient at Pt is what is left of large parts that cancel.", "At Ca, La and Ag, a coarser mesh of k-points may change the gradient by up to a quarter, or by 0.04 × 10²¹ V/m² where it is small.", "Where the asymmetry is near 1, Vzz's sign and axis say little."]}, "run_times": {"this_property": ["r²SCAN single point with electric field gradients (4 atoms, 9,996 k-points): 59 s on 16 vCPUs (Intel Xeon).", "r²SCAN single point with electric field gradients on a coarser k-mesh as a check (4 atoms, 3,840 k-points): 65 s on 4 vCPUs (Intel Xeon).", "r²SCAN single point (4 atoms, 2,112 k-points): 54 s on 4 vCPUs (AMD EPYC).", "Together these used 24 vCPU-minutes."]}}